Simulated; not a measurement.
{"subject": "Diffusion of one Sn adatom at a close-packed step of Nb(110)", "series": ["Adatoms at a close-packed step of Nb(110), in which the adatom changes", "Sn adatoms at a close-packed step of metals' bcc (110) faces, in which the substrate's metal changes"], "substrate": "The cell has Nb₈₀ and one adatom, in 11.33 × 12.24 Å at 90°, and is 25.0 Å high. It was cut from the bcc crystal (a = 3.271 Å in PBEsol), with close-packed rows along x, and its lowest 40 atoms are held. The slab is the vicinal (5 4 1) face, whose straight steps have no kinks and lie only four or five rows apart. The clean slab was relaxed in each semilocal method, also from one random shake, which found nothing lower by over 0.02 eV. No other reconstruction was tried, whatever the real face does.", "method": {"PBEsol": "Plane-wave PAW in the DFT code, with a cutoff of 420 eV (the middle of a smooth one), 3 × 3 k-points centred on Γ, Gaussian smearing of 0.15 eV extrapolated to zero, and a dipole correction. Sites and saddles were run without spin, unless a test of each found a lower magnetic state. Each site and saddle is converged to 0.03 eV/Å on DFT's own forces, and each saddle's DFT curvature along its path is negative or nearly zero, unless a doubt says otherwise. Forces had an SCF tolerance of 1e-6 eV an atom, which is looser than the default. Each energy had the default, and the program's search for lower electronic states. In a magnetic slab that search keeps the order of the slab's moments.", "r²SCAN+rVV10": "Converged in the same way at its own lattice constant (+0.7%), with a cutoff of 450 eV. Its points began at PBEsol's, and it had no search of its own for other sites or paths.", "RPBE": "Converged in the same way at its own lattice constant (+1.8%), with a cutoff of 420 eV. Its points began at PBEsol's, and it had no search of its own for other sites or paths.", "search": "The learned potential PET-MAD-S v1.6.0, corrected to this case's 35 PBEsol points, proposed the structures. From 26 unlike places it found 4 sites and traced 3 paths between sites, and 2 exchanges with one surface atom, of which DFT followed the lowest if it came within about 0.6 eV of the hops. Every energy here is DFT's, but which sites a saddle joins, and the stability of each point in other directions, rest on that corrected potential.", "left_out": "The energies have no zero-point or thermal part, and no spin–orbit coupling. The cell is neutral, and the surface has no defects but those named."}, "known_errors": ["Against 5 measured barriers along steps, r²SCAN+rVV10's median error is 35% (0.27 eV), and against 10 measured Ehrlich–Schwoebel barriers it is 0.15 eV (120% of their mean size), with 0.68 eV the worst. PBEsol's are 39% and 136%, and RPBE's 30% and 98%. Always guessing the median measured value would err by 18% and 0.05 eV (44%), so both miss our marks. It was noticed afterwards that one measured descent probably counts from a trap at the step's brink. Counted so, r²SCAN+rVV10's median error falls to 0.10 eV (85%), which still misses. Real steps have kinks, at which descent can be easier. On flat faces, mostly of metals, r²SCAN+rVV10's barriers have a median error of 26% against 87 measurements, which misses our mark of 20%.", "Against 26 measured adsorption energies of metal atoms, nearly all on metals, r²SCAN+rVV10's median error is 26% (0.53 eV; always guessing the measured median gives 15%), and it binds too strongly in 21. That misses our mark of 10%.", "A harder search from other starts, begun on another potential, was made for 7 random cases of this sort (1 slower one had not ended, and may do worse). It changed none of 27 barriers by over 0.03 eV, and 1 more had a value in only one of the searches. Rearranged structures are only met by chance, and it met one over 0.1 eV below the usual search's lowest in none of those cases.", "In 4 random cases at steps, one more layer with a finer k-mesh and more vacuum changed barriers by a mean of 0.02 eV (4% of their mean size) and at most 0.05 eV, and adsorption energies by a mean of 0.01 eV (1% or less of their mean size) and at most 0.01 eV. It changed one case's Ehrlich–Schwoebel barriers by more, from +0.09 to -0.06 eV by a hop, and from -0.07 to -0.16 by exchange. Wider terraces weren't tried. "], "meanings": "An adsorption energy is from the clean slab and the free atom, and is negative where the atom binds. The terrace's hop runs along the step, between the first and second rows behind the edge's own. A barrier for descending counts from the lowest site at the brink, or from the terrace's if the brink has none. An Ehrlich–Schwoebel barrier is the descent's saddle less that of the terrace's hop. In an exchange the adatom takes the place of an atom of the edge, and pushes it out to the step's foot. Exchange on the terrace and along the foot isn't covered, though on some (100) faces it is the terrace's easier move.", "doubts": ["Some of these results are doubtful; see the notes after them."], "energies_eV": {"barrier for hopping on the terrace": {"PBEsol": 0.24, "r²SCAN+rVV10": 0.229, "RPBE": 0.193}, "barrier for hopping along the step's foot": {"PBEsol": 0.41, "r²SCAN+rVV10": 0.427, "RPBE": 0.356}, "barrier for descending by a hop": {"PBEsol": 0.944, "r²SCAN+rVV10": 0.975, "RPBE": 0.836}, "Ehrlich–Schwoebel barrier, by a hop": {"PBEsol": 0.663, "r²SCAN+rVV10": 0.719, "RPBE": 0.597}, "barrier for descending by exchange": {"PBEsol": 0.528, "r²SCAN+rVV10": 0.372, "RPBE": 0.548}, "Ehrlich–Schwoebel barrier, by exchange": {"PBEsol": 0.247, "r²SCAN+rVV10": 0.116, "RPBE": 0.309}, "energy at the step's foot, from the terrace": {"PBEsol": -1.105, "r²SCAN+rVV10": -1.144, "RPBE": -0.936}, "adsorption energy at the step's foot": {"PBEsol": -5.322, "r²SCAN+rVV10": -5.315, "RPBE": -4.382}}, "agreement_between_methods": ["The barrier for hopping along the step's foot spans 0.071 eV among these 3 methods, or 18% of their mean size.", "The adsorption energy at the step's foot spans 0.940 eV among these 3 methods, or 19% of their mean size.", "Of descent by a hop and descent by exchange, descent by exchange is lower in PBEsol, r²SCAN+rVV10 and RPBE.", "They agree on the sign of each energy that more than one of them gives."], "rates_per_second": {"about": "At 25, 100, 250 and 400 °C, for crossing one copy of that saddle from the site that its barrier counts from, by transition-state theory with no tunnelling or recrossing. Every method takes PBEsol's prefactors, which treat the adatom alone, on a held slab, as a quantum harmonic oscillator. The prefactors haven't been checked against measurements, and an error of 0.1 eV in a barrier changes a rate 49-fold at 25 °C and 5.6-fold at 400 °C.", "hopping on the terrace": {"prefactor": "1.4e12, 1.4e12, 1.4e12, 1.4e12 (from vibrations of 1.2, 2.4 and 3.7 THz at the site, and 2.1 and 3.7 THz across the saddle)", "PBEsol": "1.3e8, 8.2e8, 6.9e9, 2.3e10", "r²SCAN+rVV10": "1.9e8, 1.2e9, 8.9e9, 2.7e10", "RPBE": "7.8e8, 3.5e9, 2.0e10, 5.1e10", "fastest_over_slowest": "6.2, 4.3, 2.8, 2.2"}, "hopping along the step's foot": {"prefactor": "2.1e12, 2.1e12, 2.1e12, 2.1e12 (from vibrations of 2.0, 3.3 and 3.7 THz at the site, and 3.2 and 3.8 THz across the saddle)", "PBEsol": "2.5e5, 6.1e6, 2.4e8, 1.8e9", "r²SCAN+rVV10": "1.3e5, 3.6e6, 1.6e8, 1.3e9", "RPBE": "2.0e6, 3.3e7, 7.8e8, 4.5e9", "fastest_over_slowest": "16, 9.1, 4.8, 3.4"}, "descending by a hop": {"prefactor": "2.0e12, 2.0e12, 2.0e12, 2.0e12 (from vibrations of 1.6, 2.6 and 3.9 THz at the site, and 2.1 and 3.8 THz across the saddle)", "PBEsol": "2.2e-4, 3.6e-1, 1.6e3, 1.7e5", "r²SCAN+rVV10": "6.7e-5, 1.4e-1, 8.2e2, 1.0e5", "RPBE": "1.5e-2, 1.0e1, 1.8e4, 1.1e6", "fastest_over_slowest": "2.2e2, 75, 22, 11"}, "descending by exchange": {"prefactor": "1.4e12, 1.4e12, 1.4e12, 1.4e12 (assumed to be that for hopping on the terrace, so these rates may be tenfold off or more)", "PBEsol": "1.7e3, 1.1e5, 1.2e7, 1.6e8", "r²SCAN+rVV10": "7.3e5, 1.3e7, 3.7e8, 2.3e9", "RPBE": "7.8e2, 5.7e4, 7.5e6, 1.1e8", "fastest_over_slowest": "9.4e2, 2.4e2, 50, 21"}}, "sites_and_saddles_in_PBEsol": {"terrace site": {"nearest_neighbours_A": "1 Nb at 2.80, 1 Nb at 2.82, 1 Nb at 3.12, 1 Nb at 3.18", "distance_beyond_the_edge's_row_A": -3.89, "height_over_the_edge's_row_A": 2.32, "most_displaced_atom_of_the_slab": "Nb, by 0.07 Å", "adatom's_Bader_charge_e": -0.33, "adatom's_Hirshfeld_moment_muB": 0.0, "change_in_the_work_function_eV": 0.07, "atoms_around_the_adatom_A": "Sn 0.00 0.00 0.00; Nb 1.03 0.90 -2.45; Nb -0.95 -1.82 -1.93; Nb -1.83 0.86 -2.38; Nb 1.88 -1.74 -1.88; Nb 0.02 -0.86 -4.35; Nb 0.08 3.44 -2.83"}, "saddle on the terrace": {"energy_over_the_terrace_site_eV": 0.24, "nearest_neighbours_A": "1 Nb at 2.80, 1 Nb at 2.82", "distance_beyond_the_edge's_row_A": -3.85, "height_over_the_edge's_row_A": 2.4, "most_displaced_atom_of_the_slab": "Nb, by 0.17 Å", "adatom's_Bader_charge_e": -0.27, "adatom's_Hirshfeld_moment_muB": 0.0, "change_in_the_work_function_eV": 0.06, "adatom's_rough_share_of_the_motion_along_the_path": 0.97, "atoms_around_the_adatom_A": "Sn 0.00 0.00 0.00; Nb -0.46 0.98 -2.58; Nb 0.54 -1.86 -2.05; Nb -2.26 -1.72 -1.96; Nb 2.36 0.84 -2.44; Nb -3.25 0.88 -2.50"}, "site at the brink": {"energy_over_the_terrace_site_eV": -0.042, "nearest_neighbours_A": "1 Nb at 2.78, 1 Nb at 2.81, 1 Nb at 3.07, 1 Nb at 3.13", "distance_beyond_the_edge's_row_A": -1.17, "height_over_the_edge's_row_A": 2.26, "most_displaced_atom_of_the_slab": "Nb, by 0.19 Å", "adatom's_Bader_charge_e": -0.34, "adatom's_Hirshfeld_moment_muB": 0.0, "change_in_the_work_function_eV": 0.13, "atoms_around_the_adatom_A": "Sn 0.00 0.00 0.00; Nb -0.84 -1.76 -1.98; Nb 1.10 0.98 -2.39; Nb -1.76 0.92 -2.33; Nb 1.98 -1.49 -1.91; Nb 0.13 -0.83 -4.32; Nb -3.65 -1.54 -2.00"}, "saddle of the descent by a hop": {"energy_over_the_terrace_site_eV": 0.903, "nearest_neighbours_A": "1 Nb at 2.78, 1 Nb at 2.79", "distance_beyond_the_edge's_row_A": 1.12, "height_over_the_edge's_row_A": 2.03, "most_displaced_atom_of_the_slab": "Nb, by 0.13 Å", "adatom's_Bader_charge_e": -0.16, "adatom's_Hirshfeld_moment_muB": 0.0, "change_in_the_work_function_eV": 0.17, "adatom's_rough_share_of_the_motion_along_the_path": 0.95, "atoms_around_the_adatom_A": "Sn 0.00 0.00 0.00; Nb 1.49 0.75 -2.22; Nb -1.49 0.72 -2.25; Nb 0.40 -1.18 -3.89; Nb 0.41 3.22 -2.55; Nb -2.45 -1.20 -3.97; Nb -0.53 1.47 -4.57; Nb -2.46 3.27 -2.59; Nb 4.28 0.70 -2.16"}, "saddle of the descent by exchange": {"energy_over_the_terrace_site_eV": 0.486, "nearest_neighbours_A": "1 Nb at 2.73, 1 Nb at 2.82, 1 Nb at 2.85, 1 Nb at 2.98", "distance_beyond_the_edge's_row_A": -0.75, "height_over_the_edge's_row_A": 1.52, "most_displaced_atom_of_the_slab": "Nb, by 1.33 Å, with its neighbours 1 Nb at 2.35, 1 Nb at 2.71 Å", "adatom's_Bader_charge_e": -0.55, "adatom's_Hirshfeld_moment_muB": 0.0, "change_in_the_work_function_eV": 0.03, "adatom's_rough_share_of_the_motion_along_the_path": 0.34, "atoms_around_the_adatom_A": "Sn 0.00 0.00 0.00; Nb -0.47 -2.36 -1.30; Nb 1.53 1.62 -1.72; Nb -1.52 1.66 -1.76; Nb 2.51 -0.96 -1.27; Nb 0.50 -0.33 -3.51; Nb -3.21 -0.95 -1.35"}, "site at the step's foot": {"energy_over_the_terrace_site_eV": -1.105, "nearest_neighbours_A": "1 Nb at 2.83, 1 Nb at 2.88, 1 Nb at 2.89, 1 Nb at 3.11, 1 Nb at 3.18, 1 Nb at 3.32", "distance_beyond_the_edge's_row_A": 2.74, "height_over_the_edge's_row_A": 0.17, "most_displaced_atom_of_the_slab": "Nb, by 0.20 Å", "adatom's_Bader_charge_e": -0.5, "adatom's_Hirshfeld_moment_muB": 0.0, "change_in_the_work_function_eV": 0.08, "atoms_around_the_adatom_A": "Sn 0.00 0.00 0.00; Nb 1.04 0.78 -2.52; Nb -0.85 -1.94 -1.94; Nb -0.92 2.67 -0.61; Nb -1.86 0.76 -2.37; Nb 1.88 2.48 -0.67; Nb 1.96 -1.86 -1.92"}, "saddle along the step's foot": {"energy_over_the_terrace_site_eV": -0.695, "nearest_neighbours_A": "1 Nb at 2.83, 1 Nb at 2.88, 1 Nb at 2.89", "distance_beyond_the_edge's_row_A": 2.82, "height_over_the_edge's_row_A": 0.27, "most_displaced_atom_of_the_slab": "Nb, by 0.14 Å", "adatom's_Bader_charge_e": -0.4, "adatom's_Hirshfeld_moment_muB": 0.0, "change_in_the_work_function_eV": 0.08, "adatom's_rough_share_of_the_motion_along_the_path": 0.95, "atoms_around_the_adatom_A": "Sn 0.00 0.00 0.00; Nb -0.38 0.87 -2.66; Nb 0.65 -1.88 -2.08; Nb 0.55 2.73 -0.74; Nb -2.12 -1.81 -2.02; Nb -2.17 2.62 -0.77; Nb 2.46 0.81 -2.47; Nb -3.18 0.82 -2.54"}}, "clean_surface": {"work_function_eV": {"PBEsol": 4.31, "r²SCAN+rVV10": 4.35, "RPBE": 4.05}, "largest_Hirshfeld_moment_of_an_atom_muB": {"PBEsol": 0.0, "r²SCAN+rVV10": 0.54, "RPBE": 0.13}}, "free_atom": {"moment_muB": {"PBEsol": 2.0, "r²SCAN+rVV10": 2.0, "RPBE": 2.0}, "has_fractional_occupations_in": ["PBEsol"]}, "notes_on_the_results": {"doubts": ["For the terrace site and saddle on the terrace, the program warned in r²SCAN+rVV10 that it couldn't confirm the electronic state as the lowest.", "The clean slab is magnetic in r²SCAN+rVV10 (up to 0.54 μB on an atom) and RPBE (up to 0.13 μB on an atom), but not in PBEsol. That magnetism may be an error of the functional, which its values then carry."]}, "run_times": ["r²SCAN+rVV10 relaxation of a bulk metal in the DFT code (1 atoms): 10 s on 8 vCPUs (AMD EPYC).", "r²SCAN+rVV10 relaxation of a clean slab (80 atoms): 3,319 s on 16 vCPUs (AMD EPYC).", "PBEsol relaxation of a bulk metal in the DFT code (1 atoms): 8 s on 8 vCPUs (AMD EPYC).", "PBEsol relaxation of a clean slab, 2 runs (80 atoms): 284 to 636 s each on 16 vCPUs (AMD EPYC).", "search for sites and paths on the learned potential PET-MAD-S v1.6.0 (81 atoms): 299 s on 8 vCPUs (AMD EPYC).", "PBEsol single points that steer the search in the DFT code, 5 runs (81 atoms): 10 to 24 s each on one H100.", "search for sites and paths on the learned potential PET-MAD-S v1.6.0, corrected to the DFT points so far, 2 runs (81 atoms): 386 to 435 s each on 8 vCPUs (Intel Xeon).", "PBEsol points that settle a minimum, and its search for lower states, in the DFT code, 3 runs (81 atoms): 40 to 59 s each on one H100.", "PBEsol points that settle a saddle, and its search for lower states, in the DFT code, 4 runs (81 atoms): 46 to 60 s each on one H100.", "PBEsol single point of a clean slab, with the search for lower states, in the DFT code (80 atoms): 527 s on 16 vCPUs (AMD EPYC).", "PBEsol states of a free atom in the DFT code (1 atoms): 70 s on 8 vCPUs (AMD EPYC).", "PBEsol single points for the adatom's vibrations in the DFT code, 6 runs (81 atoms): 22 to 31 s each on one H100.", "r²SCAN+rVV10 single point of a clean slab, with the search for lower states, in the DFT code (80 atoms): 2,177 s on 16 vCPUs (AMD EPYC).", "r²SCAN+rVV10 states of a free atom in the DFT code (1 atoms): 148 s on 8 vCPUs (AMD EPYC).", "r²SCAN+rVV10 points that settle a minimum, and its search for lower states, in the DFT code, 3 runs (81 atoms): 106 to 128 s each on one H100.", "r²SCAN+rVV10 points that settle a saddle, and its search for lower states, in the DFT code, 4 runs (81 atoms): 86 to 142 s each on one H100.", "RPBE relaxation of a bulk metal in the DFT code (1 atoms): 8 s on 8 vCPUs (AMD EPYC).", "RPBE relaxation of a clean slab, 2 runs (80 atoms): 337 to 969 s each on 16 vCPUs (AMD EPYC).", "RPBE single point of a clean slab, with the search for lower states, in the DFT code (80 atoms): 1,396 s on 16 vCPUs (AMD EPYC).", "RPBE states of a free atom in the DFT code (1 atoms): 39 s on 8 vCPUs (AMD EPYC).", "RPBE points that settle a minimum, and its search for lower states, in the DFT code, 3 runs (81 atoms): 53 to 61 s each on one H100.", "RPBE points that settle a saddle, and its search for lower states, in the DFT code, 4 runs (81 atoms): 57 to 98 s each on one H100."]}